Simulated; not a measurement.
{"formula": "MgGa2SnO6", "space_group": "R3", "property": "refractive index and optical absorption", "method": {"name": "r²SCAN by independent particles, moved to HSE06's gap, without excitons, local fields, phonons or spin–orbit coupling", "program": "dft", "known_error": "In our tests on 54 crystals with direct gaps over 1.2 eV, it missed the refractive index measured below the gap by 3% on average, while Abbe numbers were about a quarter too high, and absorption near the edge was often only half the measured."}, "notes": ["The remaining notes are on the crystal's structure and ground state.", "The gap in r²SCAN is typically 20 to 30% too narrow, by our tests."], "values": {"refractive_index_at_long_wavelengths": 1.89, "electronic_permittivity": 3.59, "refractive_index_at_589_nm": 1.92, "refractive_index_at_589_nm_by_polarisation": {"across c": 1.93, "along c": 1.91}, "birefringence_at_long_wavelengths": 0.028, "birefringence_at_589_nm": 0.029, "abbe_number": 42, "onset_of_direct_absorption_at_1_per_μm_eV": 4.51, "onset_above_band_gap_eV": 0.21, "onset_of_direct_absorption_at_10_per_μm_eV": 5.25, "direct_absorption_at_589_nm_per_μm": 0, "efficiency_of_an_ideal_solar_cell_0.5_μm_thick_by_direct_absorption_percent": 0.0}, "structure": {"cell": {"a": 5.12, "c": 13.753}, "sites": [["Mg", "3a", 0, 0, 0], ["Ga", "3a", 0, 0, 0.2129], ["Ga", "3a", 0, 0, 0.7105], ["Sn", "3a", 0, 0, 0.5014], ["O", "9b", 0.0378, 0.3553, 0.7733], ["O", "9b", 0.0427, 0.6855, 0.2727]], "relaxed_in": "r²SCAN", "starting_structure": "a calculated one from the Alexandria database"}, "ground_state": {"method": "r²SCAN", "program": "dft", "energy_above_hull_meV_per_atom": 59, "magnetic_order": "none"}, "notes_on_the_results": {"notes": ["Every transition is moved up by 1.02 eV, which makes the least direct gap 4.48 eV, as in HSE06. The band gap in HSE06 is 4.30 eV, and without phonons nothing is absorbed between the two.", "The transition across r²SCAN's least direct gap, at Γ, is allowed: its Kane energy 2|p|²/m is 2.55 eV, as a mean over polarisations (3.8 across c and 0.00 along c). That is summed over the 2 transitions within about 0.03 eV of the lowest. Another strong transition lies only 0.08 eV higher, and isn't counted.", "The polarisations' onsets lie close together: their spread, from where one reaches 1 per μm to where all do, is 0.05 eV.", "Up to 11 eV, the mean ε₂, smoothed, has peaks of 3.4 at 8.6 eV, 3.1 at 9.5 eV and 4.6 at 10.5 eV.", "The onsets share the error of HSE06's gap. In our tests on crystals other than halides to which it gave 4 to 6 eV, HSE06 missed 14 measured band gaps by 0.4 eV on average, nearly always too narrow, and 28 edges of absorption by as much, either way."]}, "run_times": {"this_property": ["HSE06 single point with band energies (10 atoms, 4×4×4 k-mesh, bands at 1 k-point): 15 s on 16 vCPUs (AMD EPYC).", "r²SCAN single point with independent-particle optics, 2 runs (10 atoms, 196 k-points): 13 s (1 k-point for the optics, 15 empty bands) and 2.2 min (26 empty bands) on 4 vCPUs (AMD EPYC).", "Together these used 14 vCPU-minutes."]}}